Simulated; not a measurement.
{"step": "NH3* + F* → NH2* + HF*", "face": "CoSi₂(110)", "about": "Part of a network of reactions for the thermal atomic layer deposition of CoSi2 on itself. The slab was cut from the crystal at rev-vdW-DF2's lattice (a = 5.349 Å), and is 7.6 Å thick, with its lowest 60% of atoms held and Co and Si outermost. In rev-vdW-DF2 its surface energy is 16% above that of the lowest face that was tried, (111), at chemical potentials midway between those of the film's equilibria with its two neighbouring solids. In rev-vdW-DF2's tests of this slab with Cl, CO and an adatom, a finer k-mesh than the energies' moved an energy of adsorption by up to 0.03 eV (1.8%), a wider cell (where the site was the same) by 0.02 eV (1.3%), and more held layers by 0.03 eV (1.8%), where the percentages are of those energies' mean size.", "method": "Plane-wave PAW DFT in our DFT code. rev-vdW-DF2 made the structures and vibrations, from starts that learned potentials proposed, and r²SCAN+rVV10, optB88-vdW and RPBE are single points on those structures. optB88-vdW is close kin to rev-vdW-DF2, so their agreement shows little, and RPBE has no dispersion, so it binds large fragments too weakly. A star marks what is adsorbed. Each fragment is alone in its cell on a clean face, where a film that grows is crowded and rough. Energies are electronic, with no zero-point energy unless they say so. The slab is Co30Si60, with its lowest 54 atoms held, in a cell of 1.21 nm² by 22.5 Å, with a dipole correction. Its k-mesh is 2×2 shifted for structures and 3×3 shifted for energies, which are extrapolated from a Gaussian smearing of 0.2 eV. Each energy had a search for lower electronic states. rev-vdW-DF2's also tested for a magnet, and the other methods have spin only where it found one. Wavenumbers are with the slab held still, so by the reduced mass the stretch of a bond to one of its atoms is too low, by up to about half where that atom is much the lighter. Reactants and products are each at their lowest found, and apart, from runs that aren't among those timed here. Atoms count as bonded within 1.22 times the sum of their covalent radii plus 0.1 Å, and hollows of different stacking aren't told apart.", "search": "The learned potential PET-MAD began 18 scans and 40 guesses with the bonds half made, and refined the lowest, which it also tried at 24 other places. Another learned potential climbed from 32 copies of the lowest tops. DFT tried 4 of the lowest paths, and a lower one may exist. Moves between sites and conformers are taken to be faster than the step. One calculator jumped between all these structures, which is the likely cause of any warning on its trajectory's energy.", "known_errors": ["Against 15 barriers of small molecules on Ru, Rh, Ir and NiAl, derived from measurements (three are those of functionals that match molecular beams, one of them RPBE), the mean absolute error was 0.41 eV (46% of the mean size) in rev-vdW-DF2, 0.50 (55%) in r²SCAN+rVV10, 0.35 (39%) in optB88-vdW and 0.16 (18%) in RPBE. On average rev-vdW-DF2 put the 7 from the gas 0.56 eV (77%) too low, the 5 splittings on the surface 0.29 eV (31%) too low and the 3 recombinations 0.28 eV (22%) too high. In rev-vdW-DF2, 29 differences between them of over 0.2 eV (0.87 on average) were 58% off, and 86% had the right sign. So rev-vdW-DF2 missed our pass mark (0.2 eV and 25%, with differences under 50% off and 85% right in sign). RPBE met it. Trends between faces are barely tested. No measured case had a halogen, a precursor or a large ligand, or was on Mo or a silicide.", "A random 162 steps were searched again on PET-MAD alone, about three times as hard and from another seed. In rev-vdW-DF2 its top was over 0.1 eV lower (about 14% of a typical barrier) in 24, and that much higher in 11. Only 10 of the lower ones were converged saddles that lead to the products, and those were at most 0.5 eV lower.", "As a test of the program alone, VASP made r²SCAN+rVV10 single points on the same structures for 1099 steps of smaller fragments without spin. Its barriers differed from our DFT code's by a mean 0.004 eV (0.6% of their mean size), and by at most 0.03."], "outcome": "The top is a saddle that was converged on DFT's forces, with a negative curvature along its mode. DFT relaxations from its two sides gave the structures before and after it. Those could stop at 0.05 eV/Å, so either may be a shelf and no true minimum.", "top_above_the_reactants_eV": {"rev-vdW-DF2": 1.42, "r²SCAN+rVV10": 1.49, "optB88-vdW": 1.48, "RPBE": 1.45, "range": "0.07 eV, 5% of their mean size (0.07 eV without RPBE)"}, "reaction_energy_eV": {"rev-vdW-DF2": 0.95, "r²SCAN+rVV10": 0.98, "optB88-vdW": 1.03, "RPBE": 0.95, "range": "0.08 eV, 8% of their mean size (0.08 eV without RPBE)", "signs": "agree"}, "rates": {"about": "By transition-state theory, at kT/h over the highest in free energy of the top and the two sides, with no tunnelling, diffusion or count of equivalent paths. Where two fragments meet, a constant is per site, and is to be multiplied by both coverages. The adsorbate's atoms vibrate harmonically on a rigid slab, with imaginary modes and those under 50 cm⁻¹ raised to that, which understates the entropy of what is loosely bound.", "°C": [200, 300, 400], "forward": {"rev-vdW-DF2_zero_point_change_to_the_top_eV": -0.1, "rev-vdW-DF2_prefactor_over_the_top_at_300_°C_per_s": "3.6e+12", "log10_rate_constant_per_s": {"rev-vdW-DF2": [-1.6, 0.9, 2.7], "r²SCAN+rVV10": [-2.3, 0.4, 2.2], "optB88-vdW": [-2.2, 0.4, 2.3], "RPBE": [-1.8, 0.7, 2.5], "range": [0.7, 0.5, 0.5], "range_without_RPBE": [0.7, 0.5, 0.5]}}, "backward": {"rev-vdW-DF2_zero_point_change_to_the_top_eV": -0.01, "rev-vdW-DF2_prefactor_over_the_top_at_300_°C_per_s": "1.2e+12", "log10_rate_constant_per_s": {"rev-vdW-DF2": [7.2, 8.0, 8.6], "r²SCAN+rVV10": [6.8, 7.7, 8.3], "optB88-vdW": [7.4, 8.2, 8.8], "RPBE": [6.8, 7.7, 8.4], "range": [0.6, 0.5, 0.5], "range_without_RPBE": [0.6, 0.5, 0.5]}}}, "in_rev-vdW-DF2": {"apart": {"NH3*": "N to 1 Co", "F*": "F to 1 Si", "HF*": "no bond to the slab", "NH2*": "N to 2 Si"}, "along_the_path": {"before": {"eV_against_the_top_on_the_structures_mesh": -0.49, "parting_N1–H3_Å": 1.09, "forming_H3–F5_Å": 1.48, "bonded": "N to 1 Si; F to 1 Co"}, "top": {"eV_against_the_top_on_the_structures_mesh": 0.0, "parting_N1–H3_Å": 1.91, "forming_H3–F5_Å": 0.96, "bonded": "N to 1 Si"}, "after": {"eV_against_the_top_on_the_structures_mesh": -0.64, "parting_N1–H3_Å": 3.07, "forming_H3–F5_Å": 0.96, "bonded": "N to 2 Si"}}, "at_the_top": {"bonds_to_the_slab_Å": {"N1–Si(s)": [1.84]}, "own_bonds_Å": {"N1–H2": 1.02, "N1–H4": 1.03, "H3–F5": 0.96}, "bader_charge_e": -0.74, "bader_charges_e": {"N1": -1.48, "H2": 0.4, "H3": 0.67, "H4": 0.39, "F5": -0.73}, "work_function_eV": {"clean": 5.09, "with_it": 4.78}, "largest_move_of_a_slab_atom_Å": 0.12, "wavenumbers_cm-1": "243i 73 100 118 145 420 484 516 664 709 783 1469 3329 3365 3460", "structure_Å": "N1 0.00 0.00 1.50; H2 0.12 -0.78 2.15; H3 1.10 1.32 2.34; H4 -0.69 0.69 1.81; F5 1.50 2.18 2.47; Si(s) 1.01 0.18 -0.03"}}, "run_times": ["a search for a fragment's poses with the learned potential PET-MAD (94 atoms): 171 s on 16 vCPUs (AMD EPYC).", "a search for a step's saddles with the learned potential PET-MAD (95 atoms): 1,837 s on 16 vCPUs (Intel Xeon).", "rev-vdW-DF2 search for a saddle and its ends in our DFT code, with the learned potential PET-MAD choosing the steps (95 atoms): 2,926 s on 16 vCPUs (Intel Xeon).", "rev-vdW-DF2 relaxation of a slab in our DFT code (90 atoms): 25 s on 16 vCPUs (AMD EPYC).", "rev-vdW-DF2 single point on a slab in our DFT code, with a search for lower electronic states, 3 runs (90 to 95 atoms): 28 to 646 s each on 16 vCPUs (AMD EPYC, Intel Xeon).", "r²SCAN+rVV10 single point on a slab in our DFT code, with a search for lower electronic states, 2 runs (90 to 95 atoms): 234 to 277 s each on 16 vCPUs (Intel Xeon).", "optB88-vdW single point on a slab in our DFT code, with a search for lower electronic states, 2 runs (90 to 95 atoms): 46 to 113 s each on 16 vCPUs (Intel Xeon).", "RPBE single point on a slab in our DFT code, with a search for lower electronic states, 2 runs (90 to 95 atoms): 50 to 69 s each on 16 vCPUs (Intel Xeon).", "searches for saddles and their ends with a learned potential, and not DFT (95 atoms): 26 s on one shared H100.", "rev-vdW-DF2 force constants of an adsorbate by finite differences in our DFT code (95 atoms): 504 s on 16 vCPUs (AMD EPYC)."]}